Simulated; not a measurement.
{"formula": "CrCo2", "space_group": "Cmcm", "property": "magnetocrystalline anisotropy and orbital moments", "method": {"name": "r²SCAN with spin–orbit coupling, in the projected form, by second variation, summed by tetrahedra, without the spins' canting", "program": "dft", "known_error": "On 20 ferromagnetic metals in our tests, given their measured structures and orders, it had the measured easy direction for 16 and the anisotropy constant within a factor of two for 10, but another order can reverse its sign. r²SCAN has no unique form for spins that can tilt. On 60 random magnets with small cells, in the DFT code but with smearing, older PAW data and coarser k-meshes, the spin–orbit part in its multicollinear form, which we trust less, differed from the projected form's by a median of 21%, and had the other sign for 6."}, "notes": ["The anisotropy is for 0 K, and includes the dipolar energy. We haven't tested the orbital moments against measurements.", "The remaining notes are on the crystal's structure and ground state.", "r²SCAN puts the magnetic metals Cr, Fe and Co too low in energy beside many of their compounds, so one that has been made can seem unstable, most of all where that element is among its competing phases.", "r²SCAN can give a metal moments that are too large, or that the real one lacks, and can choose the wrong order."], "caution": "The crystal's structure or ground state is in some doubt; see the notes after the results.", "structure": {"cell": {"a": 2.562, "b": 12.79, "c": 4.053}, "sites": [["Cr", "4c", 0, 0.1065, 0.25], ["Co", "4c", 0, 0.4419, 0.25], ["Co", "4c", 0, 0.7755, 0.25]], "relaxed_in": "r²SCAN", "starting_structure": "a calculated one from the Alexandria database"}, "values": {"anisotropy_constant_MJ_per_m3": 0.69, "anisotropy_energy_meV_per_magnetic_atom": 0.048, "easy_axis": "[120]", "hard_axis": "[1 −0.02 0]", "direction_is_clear_of_the_k_point_error": true, "orbital_moments_μB": {"spins along [120]": {"Cr": -0.007, "Co1": 0.052, "Co2": 0.08}, "spins along c": {"Cr": -0.01, "Co1": 0.056, "Co2": 0.076}}}, "ground_state": {"method": "r²SCAN", "program": "dft", "energy_above_hull_meV_per_atom": 242, "magnetic_order": "antiferromagnetic"}, "notes_on_the_results": {"notes": ["In the calculated order, spins are opposed in half of the Co1–Cr pairs at 2.47 Å and in half of the Co1–Co2 pairs at 2.48 Å. An element's sites are numbered as they come in the structure. The real crystal's pattern can be another.", "Spin–orbit coupling is added to the collinear state by second variation. In r²SCAN the spin moments within atomic spheres are Cr ±1.98, Co1 ±1.20, Co2 ±1.54 μB. The magnetic atoms are taken to be those of Cr, Co1 and Co2.", "The easiest direction is [120]. Spins along c cost 0.048 meV per magnetic atom more, and along [1 −0.02 0], the hardest, 0.073. The barrier between the first two is K = 0.69 MJ/m³, to within about 0.02 from the k-points and how they are summed. The order has less symmetry than the crystal, and this is for the domain whose spins are reversed by the shortest step along [1 −1 0] and kept by that along [110].", "In meV per magnetic atom, the energy along c less that along [120] is made of +0.045 from spin–orbit coupling in second variation with smearing, +0.000 from removing the smearing and +0.003 from the dipolar fields between the atoms (without a sample's shape). Half the change in each element's spin–orbit energy is Cr +0.001, Co +0.043. That splits what two elements cause together equally between them, and would add up to the first part if second order were exact.", "Orbital moments are means over a site's atoms, projected on orthogonalised (Löwdin) atomic orbitals, in second variation, and positive where parallel to the atom's spin.", "The dipolar part is summed over the spin density of the run without spin–orbit coupling. It leaves out each atom's field on itself, taking an atom to be all the points that lie nearest to it.", "In its projected form, r²SCAN sees the spin density only along the direction that is being tested, so a tilt of the spins away from that direction has no exchange field. Symmetry lets the spins cant when they lie along some of these directions. The projected form leaves out the energy of that canting, which can exceed the whole anisotropy, and reverse its sign.", "The finest k-mesh has 2,304 points. The directions' energies are summed on it by tetrahedra, which have no smearing but converge more slowly with the k-mesh. The density, the spin and orbital moments and the elements' shares have a Gaussian smearing of 0.1 eV. The PAW data and the cutoff, of 561 eV, are the defaults of the DFT code.", "The remaining notes are on the crystal's structure and ground state.", "Learned potentials relaxed some other structures of this formula and put them higher, and DFT didn't calculate them, so one may still be lower.", "In its magnetic order, a distortion strains the crystal by up to 0.3% and shifts atoms by up to 0.07 Å, which is averaged out in the structure that is given."]}, "run_times": {"this_property": ["r²SCAN single point (12 atoms, 288 k-points, spin-polarised): 36 s on 8 vCPUs (Intel Xeon).", "NumPy and SciPy, dipolar sum over the spin density: 5 s on 8 vCPUs (Intel Xeon).", "r²SCAN single point with force-theorem magnetic anisotropy, continued from the converged state (12 atoms, 288 k-points, 2,304-point k-mesh for the non-self-consistent bands, spin-polarised): 12 min on 8 vCPUs (Intel Xeon).", "Together these used 1.7 vCPU-hours."]}}